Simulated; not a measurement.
{"formula": "Cs2MnS2", "space_group": "Ibam", "property": "relaxed structure and formation energy", "method": {"name": "r²SCAN+rVV10", "program": "dft", "known_error": "On compounds with a large volume per atom in our tests, it missed measured formation enthalpies by 0.06 eV per atom and volumes by 1.7% on average. Its competing phases and elements may have used any of our builds. Put on one zero, their energies agreed within 0.13 meV per atom in nine of ten, but about one magnetic run in fifty ended in another state."}, "notes": ["A learned potential took the relaxation's first steps, and DFT finished it. No distortion of lower symmetry was looked for, except any that an order of spins or orbitals brings, so the crystal may be unstable against one.", "The hull is built from a list of measured and predicted phases of these elements, in the same method. Most of those were relaxed by a learned potential and then loosely by DFT, which in a few left the potential's cell as it was.", "In our tests the cohesive energies of 22 transition metals missed by 0.4 eV per atom on average, and a compound carries its elements' errors in proportion.", "The formation energy is relative to bcc Cs, antiferromagnetic δ-Mn (lower in r²SCAN+rVV10 than its usual form) and orthorhombic S₈.", "Our list of phases has no other structure of this formula, so none was compared.", "Without a U, the gap in r²SCAN+rVV10 of a compound with moments on an open d shell can be several times too narrow.", "r²SCAN+rVV10 can choose the wrong magnetic order, or give one to a crystal that really has none."], "values": {"formation_energy_eV_per_atom": -1.367, "energy_above_hull_meV_per_atom": 0, "cohesive_energy_eV_per_atom": 3.6, "band_gap_eV": 2.55, "gap_is_direct": false, "least_direct_gap_eV": 2.75, "density_g_per_cm3": 4.01, "volume_Å3_per_atom": 31.91, "magnetic_order": "antiferromagnetic", "kind_of_order_is_decided_in_this_method": true, "net_moment_μB_per_formula_unit": 0.0, "dimensions_of_bonding": 3, "is_polar": false, "nearest_neighbours_Å": {"Mn–S": 2.42, "Cs–S": 3.47}, "neighbours": {"Cs": "6 S at 3.47 to 3.87 Å and 2 Mn at 3.61 Å", "Mn": "4 S at 2.42 Å [MnS₄ tetrahedron, angles 99 to 116°]", "S": "2 Mn at 2.42 Å (81° apart) and 6 Cs at 3.47 to 3.87 Å"}, "shortest_distances_of_other_pairs_Å": {"Mn–Mn": 3.16, "Cs–Cs": 3.92}, "lowest_mixture_of_other_formulas": [{"formula": "Cs6MnS4", "space_group": "P6_3mc", "share_of_atoms": 0.55, "formation_energy_eV_per_atom": -1.319, "structure_is_by_analogy": true}, {"formula": "Cs2Mn3S4", "space_group": "Ibam", "share_of_atoms": 0.45, "formation_energy_eV_per_atom": -1.342, "structure_is_from": "the Materials Project"}], "energy_above_that_mixture_meV_per_atom": -37}, "measured": ["Measured: volume 33.54 Å³/atom (diffraction)."], "structure": {"cell": {"a": 7.318, "b": 13.806, "c": 6.317}, "sites": [["Cs", "8j", 0.1588, 0.3492, 0], ["Mn", "4a", 0, 0, 0.25], ["S", "8j", 0.1763, 0.0945, 0]], "relaxed_in": "r²SCAN+rVV10", "before_relaxation": {"source": "a calculated one from the Materials Project", "space_group": "Ibam", "cell": {"a": 7.372, "b": 13.936, "c": 6.513}, "sites": [["Cs", "8j", 0.1606, 0.3505, 0], ["Mn", "4a", 0, 0, 0.25], ["S", "8j", 0.1748, 0.0942, 0]]}}, "notes_on_the_results": {"notes": ["Through its 4 S, Mn shares edges with 2 Mn. That count leaves out Cs.", "The relaxed crystal is itself among the listed phases, one from the Materials Project, and the Materials Project or the COD lists a sample in its space group.", "The band gap is indirect, from a point near k = (0, 0, 0.44) to the zone-boundary point k = (0, 1, 0). The least direct gap lies at the zone-boundary point k = (0, 1, 0). Here k is in the reciprocal axes of the conventional cell."]}, "run_times": {"relaxation_and_ground_state": ["The learned potential PET-OMat, first guess at the structure, which DFT may not use (10 atoms): 10 s on 4 vCPUs (AMD EPYC).", "r²SCAN+rVV10 single point, 7 runs (spin-polarised): from 9 s (10 atoms, 32 k-points) to 18 s (20 atoms, 16 k-points, light settings) on 4 vCPUs (AMD EPYC), summing to 93 s.", "r²SCAN+rVV10 single point, 6 runs (spin-polarised): from 7 s (20 atoms, 16 k-points, light settings) to 13 s (10 atoms, 135 k-points) on 16 vCPUs (AMD EPYC), summing to 51 s.", "r²SCAN+rVV10 relaxation, 2 runs (10 atoms, 32 k-points, spin-polarised, 5 steps): 8 to 11 s each on 16 vCPUs (AMD EPYC).", "r²SCAN+rVV10 single point with band energies, 2 runs (10 atoms, 135 k-points, spin-polarised): 13 s (bands at 11 k-points) and 20 s (bands at 49 k-points) on 16 vCPUs (AMD EPYC).", "Together these used 34 vCPU-minutes."]}}